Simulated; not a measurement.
{"material": "amorphous La₂₇Te₇₃ oxide", "nominal_atomic_percent": {"La": 9.42, "O": 65.1, "Te": 25.48}, "how_its_cells_were_made": "The learned potential PET-MAD-S 1.6 cooled 6 melts of about 102 atoms (starting temperature 3200 to 4000 K) at 70 to 88 K/ps, with its pressure corrected to DFT's, to 45% of their starting temperature, and then to 300 K in a few ps. VASP, in r²SCAN+rVV10 without spin, then relaxed each glass's atoms and volume at 0 K. Springs kept the hot anions from pairing. So fast a quench leaves more disorder than a real glass has, and the composition may really crystallise or unmix.", "cell": "Number 2 of 6. One cell's values scatter about the glass's.", "atoms_in_the_cell": {"La": 10, "O": 67, "Te": 26}, "structure": {"method": "A learned potential's quench, last relaxed in r²SCAN+rVV10 by our DFT code.", "cubic_cell_side_angstrom": 12.122, "positions_angstrom": {"La": [[5.09, 8.33, 7.0], [6.08, 6.72, 10.19], [8.13, 2.43, 8.41], [2.95, 4.36, 7.43], [9.45, 7.93, 4.06], [0.56, 11.49, 3.97], [6.23, 3.57, 1.11], [11.61, 6.11, 0.93], [1.19, 2.44, 10.74], [11.84, 2.7, 6.12]], "O": [[9.46, 10.47, 9.29], [5.41, 9.26, 9.35], [10.74, 7.95, 8.94], [2.65, 1.31, 2.36], [8.25, 6.38, 5.43], [4.56, 5.26, 1.49], [1.07, 0.85, 8.83], [0.71, 7.56, 11.1], [2.62, 9.35, 10.35], [6.95, 7.39, 2.6], [2.21, 2.28, 6.47], [0.41, 0.18, 6.38], [0.34, 8.51, 1.46], [0.39, 1.64, 0.97], [9.87, 1.71, 0.67], [8.08, 8.43, 10.06], [4.54, 4.16, 5.73], [2.66, 11.93, 5.08], [11.06, 4.02, 1.85], [8.29, 4.44, 7.03], [10.46, 1.57, 7.77], [8.01, 9.95, 4.64], [5.03, 1.58, 0.72], [7.34, 5.68, 0.22], [10.76, 11.79, 2.31], [9.56, 8.35, 6.45], [2.55, 3.68, 0.25], [0.03, 7.43, 6.66], [6.78, 6.87, 7.76], [2.68, 0.7, 11.54], [7.7, 2.13, 5.97], [5.73, 3.24, 8.42], [9.82, 6.95, 11.54], [5.59, 8.02, 12.08], [8.31, 3.37, 2.22], [0.02, 4.72, 10.99], [2.84, 6.94, 6.76], [9.36, 11.3, 0.11], [7.99, 5.39, 9.7], [9.9, 11.04, 6.46], [7.69, 2.97, 10.92], [11.57, 9.49, 4.92], [11.48, 6.51, 4.0], [2.75, 8.69, 0.71], [4.15, 7.88, 2.61], [1.84, 6.05, 1.56], [0.43, 1.9, 3.87], [0.42, 3.54, 8.46], [5.12, 4.4, 10.95], [9.34, 9.29, 2.08], [5.51, 7.87, 4.88], [3.32, 9.71, 7.84], [2.79, 3.57, 3.74], [7.29, 9.93, 7.47], [7.61, 0.22, 8.52], [4.74, 10.72, 11.57], [9.43, 6.5, 2.03], [0.79, 4.87, 5.98], [3.18, 3.05, 9.44], [11.09, 1.07, 10.44], [10.04, 3.79, 9.51], [1.57, 5.75, 8.95], [9.89, 3.51, 4.94], [5.64, 3.23, 3.34], [3.94, 6.94, 9.04], [7.11, 10.22, 0.75], [2.1, 10.18, 2.83]], "Te": [[8.04, 3.78, 5.19], [8.08, 11.13, 6.05], [7.58, 10.62, 9.36], [8.17, 7.26, 0.87], [8.55, 6.41, 7.29], [0.83, 6.56, 5.15], [11.74, 5.08, 9.18], [1.16, 9.18, 11.81], [1.39, 2.79, 2.46], [2.21, 7.53, 8.49], [11.12, 0.23, 0.44], [8.92, 4.4, 10.99], [11.14, 9.26, 6.78], [3.95, 10.44, 9.55], [11.39, 0.24, 8.74], [2.28, 0.4, 6.8], [5.37, 6.71, 3.44], [8.63, 10.97, 1.82], [9.99, 2.62, 2.42], [4.95, 2.76, 10.03], [4.32, 2.74, 4.54], [9.95, 8.67, 10.43], [5.3, 9.58, 0.88], [2.07, 8.33, 2.52], [3.14, 5.47, 0.29], [3.66, 0.37, 0.95]]}}, "density": {"method": "The volume that VASP's r²SCAN+rVV10 gave after the learned potential's quench.", "known_error": "It was 4% from the measured density (root mean square) in 45 oxide glasses and dense films.", "g_per_cm3": 5.39}, "thermal_conductivity": {"method": "Calculated by the harmonic theory of Allen and Feldman, in r²SCAN+rVV10 without spin, by our plane-wave PAW DFT code. That relaxed the cell's atoms again at its volume, to 0.003 eV/Å, and found its force constants by perturbation theory, at 500 eV and Γ. They were interpolated to 4×4×4 wavevectors, with the long-ranged forces of the Born charges. A mode's diffusivity sums its couplings to the others by the heat flux, and we gave that sum's delta function a Gaussian's standard deviation of 0.81 meV, which is four spacings of the lower half of the modes. The modes have Bose–Einstein statistics, and the structure is frozen at every temperature. Anharmonicity, the long free paths of sound waves, any electrons' heat and a film's interfaces are left out.", "known_error": "It usually reads low, and it failed its check on films. For about 55 bulk oxide glasses at room temperature, it gave a median 0.8 of the measured value, and 0.65 to 1.1 for eight in ten. About a quarter of those were measured as diffusivities, which we multiplied by our own heat capacities. For 19 oxide and nitride films the median was 0.8 too, but that range was 0.5 to 1.6, and it predicted the changes between one laboratory's films no better than assuming none. In–Zn and In–Ga–Zn oxides read 0.45 to 0.75, and no oxide of Hf or Zr could be checked. Other temperatures are nearly unchecked, and the cold values can be much lower still, as Si₃N₄'s was at 100 K.", "at_300_k_w_per_m_k": 0.466, "along_x_y_and_z_at_300_k_w_per_m_k": [0.503, 0.419, 0.477], "by_temperature_w_per_m_k": {"100 K": 0.292, "150 K": 0.362, "200 K": 0.409, "250 K": 0.442, "300 K": 0.466, "400 K": 0.497, "500 K": 0.514, "600 K": 0.525}}, "dielectric_response": {"method": "Perturbation theory in r²SCAN+rVV10 by our DFT code, on a shifted 2×2×2 mesh, with the ions' part from the harmonic modes at Γ. One soft mode can dominate that part in a cell.", "known_error": "These weren't themselves checked against measurements. In 356 oxide cells both constants were a median 2% above those of a method in VASP, whose static constant erred by about 25% against measured oxides. That one was 1.6 to 1.8 times too high for five of nine films with much La or Zr, and only 0.4 to 0.6 of the four highest measured constants, those of Nb₂O₅, SrTa₂O₆, LaLuO₃ and a bismuth borate.", "electronic_dielectric_constant": 4.04, "static_dielectric_constant": 18.5, "mean_born_charges_e": {"La": 4.39, "O": -2.14, "Te": 3.84}}, "run_times": ["r²SCAN+rVV10 relaxation, perturbation theory with a field and Allen–Feldman sums in our DFT code (103 atoms): 950 s on 16 vCPUs (AMD EPYC)."]}